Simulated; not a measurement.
{"formula": "Y2ScRhGa3Si2", "space_group": "Amm2", "property": "electric field gradients and quadrupole couplings", "method": {"name": "r²SCAN", "program": "dft", "known_error": "In our tests on 74 crystals, 83 quadrupole couplings of various elements lay typically 10% from the measured ones, and within 25% four times in five, though small ones can be far off."}, "notes": ["The gradients are for atoms at rest. Vzz is the tensor's principal value of largest size. A coupling is the size of eQVzz/h, for the isotope's tabulated quadrupole moment Q (Stone, IAEA, INDC(NDS)-0833, 2021). A site's number counts its element's sites in the structure's order."], "caution": "Some of these results are doubtful; see the notes after them.", "structure": {"cell": {"a": 4.151, "b": 11.634, "c": 6.823}, "sites": [["Y", "4d", 0, 0.207, 0], ["Sc", "2a", 0, 0, 0.3803], ["Rh", "2a", 0, 0, 0.7765], ["Ga", "2b", 0.5, 0, 0.0292], ["Ga", "4e", 0.5, 0.1191, 0.668], ["Si", "4e", 0.5, 0.1604, 0.2919]], "relaxed_in": "r²SCAN", "starting_structure": "a calculated one from the Open Quantum Materials Database"}, "values": {"sites": {"Y": {"Vzz_1e21_V_per_m2": 2.68, "asymmetry": 0.41}, "Sc": {"Vzz_1e21_V_per_m2": 1.23, "asymmetry": 0.29, "isotope": "45Sc", "quadrupole_coupling_size_MHz": 6.56, "highest_NQR_line_MHz": 1.39}, "Rh": {"Vzz_1e21_V_per_m2": 4.35, "asymmetry": 0.82}, "Ga1": {"Vzz_1e21_V_per_m2": -7.26, "asymmetry": 0.01, "Vzz_axis": "along a", "isotope": "69Ga", "quadrupole_coupling_size_MHz": 30.0, "highest_NQR_line_MHz": 15.0}, "Ga2": {"Vzz_1e21_V_per_m2": -9.41, "asymmetry": 0.36, "Vzz_axis": "along a", "isotope": "69Ga", "quadrupole_coupling_size_MHz": 38.9, "highest_NQR_line_MHz": 19.9}, "Si": {"Vzz_1e21_V_per_m2": -3.82, "asymmetry": 0.21}}}, "ground_state": {"method": "r²SCAN", "program": "dft", "energy_above_hull_meV_per_atom": 72, "magnetic_order": "none"}, "notes_on_the_results": {"notes": ["By Löwdin's projections, Ga1's p orbital along the axis of Vzz holds 0.95 electrons, and the two across it 0.70 each on average; Ga2's p orbital along the axis of Vzz holds 0.95 electrons, and the two across it 0.69 each on average. These counts move charge from anions to cations, so they compare only between sites with like neighbours, and to about 0.03 electron. In our tests such counts followed large changes of a gradient, but not always those of about 10%.", "At Y, Sc, Rh and Si, a coarser mesh of k-points may change the gradient by up to a quarter, or by 0.04 × 10²¹ V/m² where it is small.", "Where the asymmetry is near 1, Vzz's sign and axis say little."]}, "run_times": {"this_property": ["r²SCAN single point with electric field gradients, 2 runs (9 atoms): 21 s (1,152 k-points) and 33 s (2,496 k-points) on 16 vCPUs (AMD EPYC).", "r²SCAN single point (9 atoms, 540 k-points): 47 s on 4 vCPUs (AMD EPYC).", "Together these used 18 vCPU-minutes."]}}